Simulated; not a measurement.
{"material": "amorphous Si₄₀Al₃₁Hf₂₉ oxynitride with 13% N", "nominal_atomic_percent": {"Al": 11.35, "Hf": 10.61, "N": 8.24, "O": 55.16, "Si": 14.64}, "how_its_cells_were_made": "The learned potential PET-MAD-S 1.6 cooled 6 melts of about 100 atoms (starting temperature 4000 to 4500 K) at 88 to 98 K/ps, with its pressure corrected to DFT's, to 45% of their starting temperature, and then to 300 K in a few ps. VASP, in r²SCAN+rVV10 without spin, then relaxed each glass's atoms and volume at 0 K. Springs kept the hot anions from pairing. So fast a quench leaves more disorder than a real glass has, and the composition may really crystallise or unmix.", "cells": 6, "density": {"method": "The volume that VASP's r²SCAN+rVV10 gave after the learned potential's quench.", "known_error": "It was 4% from the measured density (root mean square) in 45 oxide glasses and dense films.", "g_per_cm3": 4.83}, "thermal_conductivity": {"method": "Calculated by the harmonic theory of Allen and Feldman, in r²SCAN+rVV10 without spin, by our plane-wave PAW DFT code. That relaxed each cell's atoms again at its volume, to 0.003 eV/Å, and found its force constants by perturbation theory, at 500 eV and Γ. They were interpolated to 4×4×4 wavevectors, with the long-ranged forces of the Born charges. A mode's diffusivity sums its couplings to the others by the heat flux, and we gave that sum's delta function a Gaussian's standard deviation of 1.4 to 1.5 meV, which is four spacings of the lower half of the modes. The modes have Bose–Einstein statistics, and the structure is frozen at every temperature. Anharmonicity, the long free paths of sound waves, any electrons' heat and a film's interfaces are left out.", "known_error": "It usually reads low, and it failed its check on films. For about 55 bulk oxide glasses at room temperature, it gave a median 0.8 of the measured value, and 0.65 to 1.1 for eight in ten. About a quarter of those were measured as diffusivities, which we multiplied by our own heat capacities. For 19 oxide and nitride films the median was 0.8 too, but that range was 0.5 to 1.6, and it predicted the changes between one laboratory's films no better than assuming none. In–Zn and In–Ga–Zn oxides read 0.45 to 0.75, and no oxide of Hf or Zr could be checked. Other temperatures are nearly unchecked, and the cold values can be much lower still, as Si₃N₄'s was at 100 K.", "numerical_tests": "In tests on three to fourteen oxide cells each, other k-points, a higher cutoff or HSE06 moved the value at 300 K by under 2%. Twice the atoms moved Al₂O₃'s by 2%, and SiO₂'s by −1 ± 8%. VASP's force constants, with our own sum, agreed within 3% in two cells.", "at_300_k_w_per_m_k": 0.791, "its_standard_error_over_the_cells": 0.02, "by_cell_at_300_k_w_per_m_k": {"1": 0.8, "2": 0.782, "3": 0.859, "4": 0.795, "5": 0.776, "6": 0.736}, "thermal_diffusivity_at_300_k_mm2_per_s": 0.364, "by_temperature_w_per_m_k": {"100 K": 0.356, "150 K": 0.515, "200 K": 0.635, "250 K": 0.724, "300 K": 0.791, "400 K": 0.882, "500 K": 0.936, "600 K": 0.971}}, "minimum_thermal_conductivity": {"method": "Cahill and Pohl's formula, for comparison, with the speeds of sound from Voigt's averages of VASP's r²SCAN+rVV10 elastic constants. For those a learned potential proposed how the ions follow a strain.", "known_error": "For about 75 oxides and nitrides, the value at 300 K was a median 1.0 times the measured one, and 0.7 to 1.6 for eight in ten. Such cells' Young's moduli average about a fifth under the measured ones, so the speeds are probably a tenth low.", "longitudinal_and_transverse_speeds_km_per_s": [5.58, 3.12], "at_300_k_w_per_m_k": 1.1, "at_high_temperature_w_per_m_k": 1.2}, "thermodynamics": {"method": "Our harmonic sums over the same r²SCAN+rVV10 modes of our DFT code, at constant volume.", "known_error": "They weren't checked against measurements. They leave out anharmonicity, expansion, the glass transition and the configurational entropy.", "heat_capacity_j_per_g_k": {"100 K": 0.161, "150 K": 0.254, "200 K": 0.333, "250 K": 0.398, "300 K": 0.449, "400 K": 0.523, "500 K": 0.57, "600 K": 0.601}, "vibrational_entropy_at_300_k_j_per_k_and_mole_of_atoms": 15.5, "zero_point_energy_mev_per_atom": 90.1}, "vibrations": {"method": "Our sums over the same harmonic r²SCAN+rVV10 modes and Allen–Feldman diffusivities of our DFT code, with the cells pooled. A participation ratio is 1 where all atoms share a mode's energy equally.", "known_error": "They weren't checked against measurements. In four cells of various glasses, VASP's wavenumbers agreed within about 5 cm⁻¹ (root mean square). So small a cell describes the lowest band poorly, and overstates a localised mode's participation ratio.", "columns": ["per cent of the modes", "their mean diffusivity in mm²/s", "per cent of the conductivity at 300 K", "their mean participation ratio at Γ", "per cent of the infrared intensity at Γ, by the Born charges of every cell"], "by_wavenumber_per_cm": {"0 to 100": [6.1, 0.622, 15.9, 0.17, 0.4], "100 to 200": [13.7, 0.43, 23.7, 0.32, 2.5], "200 to 300": [13.2, 0.391, 19.4, 0.43, 4.5], "300 to 400": [13.1, 0.352, 15.5, 0.42, 8.4], "400 to 500": [11.8, 0.304, 10.5, 0.39, 11.1], "500 to 600": [9.9, 0.266, 6.5, 0.34, 11.8], "600 to 700": [7.4, 0.24, 3.5, 0.28, 10.0], "700 to 800": [6.7, 0.205, 2.2, 0.21, 10.8], "800 to 900": [5.5, 0.186, 1.3, 0.15, 13.0], "900 to 1000": [5.5, 0.148, 0.8, 0.12, 10.1], "1000 to 1100": [4.6, 0.2, 0.7, 0.11, 10.8], "1100 to 1200": [2.2, 0.172, 0.2, 0.05, 5.8], "1200 to 1300": [0.3, 0.09, 0.0, 0.02, 0.8]}}, "dielectric_response": {"method": "Perturbation theory in r²SCAN+rVV10 by our DFT code, on a shifted 2×2×2 mesh, with the ions' part from the harmonic modes at Γ. One soft mode can dominate that part in a cell, so these are medians over every cell.", "known_error": "These weren't themselves checked against measurements. In 356 oxide cells both constants were a median 2% above those of a method in VASP, whose static constant erred by about 25% against measured oxides. That one was 1.6 to 1.8 times too high for five of nine films with much La or Zr, and only 0.4 to 0.6 of the four highest measured constants, those of Nb₂O₅, SrTa₂O₆, LaLuO₃ and a bismuth borate.", "electronic_dielectric_constant": 3.2, "static_dielectric_constant": 9.46, "mean_born_charges_e": {"Al": 2.83, "Hf": 4.53, "N": -2.33, "O": -1.99, "Si": 3.32}}, "run_times": ["r²SCAN+rVV10 relaxation, perturbation theory with a field and Allen–Feldman sums in our DFT code, 6 runs (98 to 101 atoms): 463 to 656 s each on 16 vCPUs (AMD EPYC)."]}